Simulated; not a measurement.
{"formula": "Na4PdIn3O8", "space_group": "C2/m", "property": "effective masses", "method": {"name": "r²SCAN without spin–orbit coupling or phonons, as the bare bands' conductivity masses, averaged over each edge's carriers at 300 K", "program": "The DFT code and BoltzTraP2 26.3.1", "known_error": "We have no test on magnets or on bands as narrow as its holes', whose masses depend strongly on the functional, and whose real carriers often hop as small polarons."}, "notes": ["A carrier's mass is the harmonic mean over directions.", "The distance to the next band is the least at one k-point, among the states within 0.1 eV of the edge.", "Spin–orbit coupling on its heavy atoms can change the masses markedly.", "The moments are held in their order, which a real crystal may have lost at 300 K. Another order, even of nearly the same energy, can halve or double a heavy mass.", "The calculated cell is nearly 8 copies of a smaller one. That folds the bands, so the next band can be the same one, brought from another wavevector.", "The remaining notes are on the crystal's structure and ground state.", "r²SCAN can choose the wrong magnetic order, or give one to a crystal that really has none."], "caution": "Some of these results are doubtful; see the notes after them.", "structure": {"cell": {"a": 11.28, "b": 6.374, "c": 6.527, "beta": 124.07}, "sites": [["Na", "2a", 0, 0, 0], ["Na", "2b", 0, 0.5, 0], ["Na", "4e", 0.25, 0.25, 0], ["Pd", "2c", 0, 0, 0.5], ["In", "2d", 0, 0.5, 0.5], ["In", "4f", 0.25, 0.25, 0.5], ["O", "4i", 0.2524, 0, 0.7269], ["O", "4i", 0.2642, 0, 0.2842], ["O", "8j", 0.012, 0.2379, 0.2935]], "relaxed_in": "r²SCAN", "starting_structure": "a calculated one from the Alexandria database"}, "values": {"electron_mass_mₑ": 1.6, "electron_masses_by_direction_mₑ": {"along a": 1.1, "along b": 1.1, "normal to the ab plane": 29}, "electron_density_of_states_mass_mₑ": 3.3, "effective_density_of_conduction_states_at_300_K_per_cm3": 1.5e+20, "distance_to_the_next_conduction_band_of_its_spin_eV": 0.37, "hole_mass_mₑ": 8.4, "hole_masses_by_direction_mₑ": {"at 26° from the normal to the ab plane": 4.3, "along b": 12, "at 6° from [10−1]": 25}, "hole_density_of_states_mass_mₑ": 10, "effective_density_of_valence_states_at_300_K_per_cm3": 8.2e+20, "distance_to_the_next_valence_band_of_its_spin_eV": 0.87}, "ground_state": {"method": "r²SCAN", "program": "dft", "energy_above_hull_meV_per_atom": 36, "magnetic_order": "antiferromagnetic"}, "notes_on_the_results": {"notes": ["The gap of these bands, 0.91 eV, is well under HSE06's, 2.21, so their edges may be other states than the real ones, or have other shapes.", "The remaining notes are on the crystal's structure and ground state.", "Without a U, the gap in r²SCAN of a compound with moments on an open d shell can be several times too narrow."]}, "run_times": {"this_property": ["r²SCAN single point with band energies, 5 runs (32 atoms, 108 k-points, spin-polarised): from 62 s (bands at 50 k-points) to 3.2 min (bands at 262 k-points) on 16 vCPUs (Intel Xeon), summing to 12 min.", "BoltzTraP2, band interpolation and Boltzmann transport (32 atoms, 6 bands, 555 irreducible k-points): 6 s on 4 vCPUs (AMD EPYC).", "Together these used 3.1 vCPU-hours."]}}